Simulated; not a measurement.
{"formula": "Ba2BiIrO6", "space_group": "P-1", "property": "Bader charges", "method": {"name": "r²SCAN, with Bader's analysis of the density", "program": "our DFT code", "known_error": "In our tests on over 100 crystals, our DFT code's and VASP's mean charges of an element differed by 0.01 e in the median, and by about 0.3 e at most, in perchlorates, where our DFT code's match a calculation with all the electrons."}, "notes": ["A Bader charge is not an oxidation state: in a salt it's usually smaller, and in an alloy it also counts how the atoms share the space.", "Our own script averages the atoms' charges, and gives any maximum of the density on a bond between two like atoms of a non-metal or metalloid to those atoms.", "The values leave out spin–orbit coupling.", "The remaining notes are on the crystal's structure and ground state.", "The crystal's structure is within 0.1 Å of space group R-3.", "The ground state's two gaps alone don't show whether spin–orbit coupling has inverted the bands.", "The magnetic orders were compared without spin–orbit coupling, which is strong on Ir, and can change which is lowest.", "r²SCAN can choose the wrong magnetic order, or give one to a crystal that really has none."], "caution": "The crystal's structure or ground state is in some doubt; see the notes after the results.", "values": {"mean_charges_e": {"Ba": 1.59, "Bi": 2.0, "Ir": 2.01, "O": -1.2}, "mean_basin_volumes_Å3": {"Ba": 22.9, "Bi": 15.9, "Ir": 11.3, "O": 13.3}}, "structure": {"cell": {"a": 5.953, "b": 5.959, "c": 5.962, "alpha": 60.95, "beta": 60.95, "gamma": 60.96}, "sites": [["Ba", "2i", 0.2514, 0.2514, 0.2515], ["Bi", "1a", 0, 0, 0], ["Ir", "1h", 0.5, 0.5, 0.5], ["O", "2i", 0.2287, 0.3105, 0.7302], ["O", "2i", 0.2651, 0.7761, 0.687], ["O", "2i", 0.3132, 0.7272, 0.2241]], "relaxed_in": "r²SCAN", "starting_structure": "a calculated one from the Materials Project"}, "ground_state": {"method": "r²SCAN", "program": "our DFT code", "energy_above_hull_meV_per_atom": 20, "magnetic_order": "antiferromagnetic"}, "notes_on_the_results": {"notes": ["The remaining notes are on the crystal's structure and ground state.", "Without a U, the gap in r²SCAN of a compound with moments on an open d shell can be several times too narrow."]}, "run_times": {"this_property": ["Our DFT code, r²SCAN single point with Bader charges (20 atoms, 288 k-points, spin-polarised): 83 s on 16 vCPUs (AMD EPYC)."]}}